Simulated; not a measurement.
{"solid": "Nb2Al", "about": "A crystal that was tested as a rival to conductors in their atomic layer deposition. It may be unstable, or no solid at these temperatures. It was relaxed from a database's structure, with no shaking. No other forms were searched, so this needn't be the lowest or the usual one.", "method": "Plane-wave PAW DFT, with no Hubbard U or spin–orbit coupling. rev-vdW-DF2 made the structures, and the other functionals are single points on those. Each energy had a search for lower electronic states, and is extrapolated to no smearing. optB88-vdW is close kin to rev-vdW-DF2, so their agreement shows little, and RPBE has no dispersion, which leaves layered and molecular crystals strained or unbound. Every functional's thermal terms come from rev-vdW-DF2's harmonic phonons (by phonopy), at a fixed volume, with no electronic, magnetic or configurational entropy. Melting, sublimation and other changes of phase are ignored.", "lab_check": "Against 26 measured enthalpies of formation of silicides and aluminides, the mean absolute error was 0.032 eV an atom (5.9% of the mean size) in rev-vdW-DF2, 0.046 (8.6%) in r²SCAN+rVV10, 0.049 (9.1%) in optB88-vdW and 0.026 (4.8%) in RPBE. In rev-vdW-DF2, 226 differences between them of over 0.1 eV an atom (0.29 on average) were 15% off, and 100% had the right sign. So rev-vdW-DF2 met our pass mark (0.07 eV an atom and 15%, with differences under 50% off and 85% right in sign). Other solids weren't checked.", "formation_in_eV_an_atom": {"from": "solid Nb and solid Al", "static_energy": {"rev-vdW-DF2": -0.283, "r²SCAN+rVV10": -0.346, "optB88-vdW": -0.281, "RPBE": -0.299}, "agreement_on_that": "The methods agree on the sign, and range over 0.06 eV an atom, or 22% of their mean.", "enthalpy_at_298_K": {"rev-vdW-DF2": -0.281, "r²SCAN+rVV10": -0.343, "optB88-vdW": -0.278, "RPBE": -0.297}, "free_energy_at_200_°C": {"rev-vdW-DF2": -0.256, "r²SCAN+rVV10": -0.318, "optB88-vdW": -0.253, "RPBE": -0.272}, "free_energy_at_300_°C": {"rev-vdW-DF2": -0.25, "r²SCAN+rVV10": -0.313, "optB88-vdW": -0.248, "RPBE": -0.266}, "free_energy_at_400_°C": {"rev-vdW-DF2": -0.245, "r²SCAN+rVV10": -0.307, "optB88-vdW": -0.242, "RPBE": -0.261}}, "in_rev-vdW-DF2": {"space_group": "P4_2/mnm (136)", "volume_in_Å³_an_atom": 17.01, "shortest_distances_in_Å": {"Al–Al": 2.684, "Al–Nb": 2.787, "Nb–Nb": 2.552}, "structure": {"cell": {"a_Å": 9.944, "b_Å": 9.944, "c_Å": 5.161, "alpha": 90.0, "beta": 90.0, "gamma": 90.0}, "fractional_positions": "Al 0.0000 0.0000 0.0000; Al 0.5000 0.5000 0.5000; Al 0.9331 0.2615 0.0000; Al 0.2385 0.4331 0.5000; Al 0.7615 0.5669 0.5000; Al 0.0669 0.7385 0.0000; Al 0.4331 0.2385 0.5000; Al 0.5669 0.7615 0.5000; Al 0.2615 0.9331 0.0000; Al 0.7385 0.0669 0.0000; Nb 0.3960 0.3960 0.0000; Nb 0.1040 0.8960 0.5000; Nb 0.8960 0.1040 0.5000; Nb 0.6040 0.6040 0.0000; Nb 0.4648 0.1276 0.0000; Nb 0.3724 0.9648 0.5000; Nb 0.6276 0.0352 0.5000; Nb 0.5352 0.8724 0.0000; Nb 0.9648 0.3724 0.5000; Nb 0.0352 0.6276 0.5000; Nb 0.1276 0.4648 0.0000; Nb 0.8724 0.5352 0.0000; Nb 0.1815 0.1815 0.2528; Nb 0.3185 0.6815 0.7528; Nb 0.6815 0.3185 0.7528; Nb 0.8185 0.8185 0.2528; Nb 0.6815 0.3185 0.2472; Nb 0.3185 0.6815 0.2472; Nb 0.1815 0.1815 0.7472; Nb 0.8185 0.8185 0.7472"}, "phonons": {"atoms_in_the_supercell": 60, "highest_in_cm⁻¹_with_no_LO–TO_splitting": 385, "zero_point_energy_in_eV_an_atom": 0.038, "entropy_at_298_K_in_J/K_a_mole_of_formula_units": 85.6}}, "run_times": ["rev-vdW-DF2 relaxation of a crystal (30 atoms): 15 s on 16 vCPUs (AMD EPYC).", "rev-vdW-DF2 single point, with a search for lower electronic states (30 atoms): 46 s on 16 vCPUs (AMD EPYC).", "r²SCAN+rVV10 single point, with a search for lower electronic states (30 atoms): 83 s on 16 vCPUs (AMD EPYC).", "optB88-vdW single point, with a search for lower electronic states (30 atoms): 50 s on 16 vCPUs (AMD EPYC).", "RPBE single point, with a search for lower electronic states (30 atoms): 53 s on 16 vCPUs (AMD EPYC).", "rev-vdW-DF2 forces for phonopy's finite displacements, in the DFT code (60 atoms): 277 s on 16 vCPUs (AMD EPYC)."]}